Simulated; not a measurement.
{"formula": "Sr6IrBi2", "space_group": "P-62m", "property": "relaxed structure and formation energy", "method": {"name": "r²SCAN+rVV10", "program": "dft"}, "notes": ["A learned potential took the relaxation's first steps, and DFT finished it. No distortion of lower symmetry was looked for, except any that an order of spins or orbitals brings, so the crystal may be unstable against one.", "The hull is built from a list of measured and predicted phases of these elements, in the same method. Most of those were relaxed by a learned potential and then loosely by DFT, which in a few left the potential's cell as it was.", "In our tests the cohesive energies of 22 transition metals missed by 0.4 eV per atom on average, and a compound carries its elements' errors in proportion.", "Without spin–orbit coupling, which lowers free atoms of Tl, Pb, Bi and Po, the cohesive energy is too high.", "A label such as Sr1 counts that element's sites, in the structure's order.", "The formation energy is relative to fcc Sr (ferromagnetic in r²SCAN+rVV10, unlike the real metal; the moments lower that metal by about 8 meV per Sr atom), fcc Ir and rhombohedral Bi.", "Our list of phases has no other structure of this formula, so none was compared.", "The calculation leaves out spin–orbit coupling, which is strong on Ir, and can change or remove the moments, and with them the order and any gap.", "r²SCAN+rVV10 can give a metal moments that are too large, or that the real one lacks, and can choose the wrong order."], "caution": "Some of these results are doubtful; see the notes after them.", "structure": {"cell": {"a": 8.756, "c": 4.783}, "sites": [["Sr", "3f", 0.3982, 0, 0], ["Sr", "3g", 0.7609, 0, 0.5], ["Ir", "1a", 0, 0, 0], ["Bi", "2d", "1/3", "2/3", 0.5]], "relaxed_in": "r²SCAN+rVV10", "before_relaxation": {"source": "a calculated one from the Alexandria database", "space_group": "P-62m", "cell": {"a": 8.906, "c": 4.758}, "sites": [["Sr", "3f", 0.3988, 0, 0], ["Sr", "3g", 0.7614, 0, 0.5], ["Ir", "1a", 0, 0, 0], ["Bi", "2d", "1/3", "2/3", 0.5]]}}, "values": {"formation_energy_eV_per_atom": -0.661, "energy_above_hull_meV_per_atom": 66, "cohesive_energy_eV_per_atom": 3.37, "band_gap_eV": 0.0, "states_at_fermi_level_per_eV_per_atom": 0.29, "unenhanced_sommerfeld_coefficient_mJ_per_K2_per_mol_of_atoms": 0.68, "density_g_per_cm3": 5.94, "volume_Å3_per_atom": 35.28, "magnetic_order": "antiferromagnetic", "kind_of_order_is_decided_in_this_method": true, "net_moment_μB_per_formula_unit": 0.0, "dimensions_of_bonding": 3, "is_polar": false, "nearest_neighbours_Å": {"Sr–Ir": 3.18, "Sr–Bi": 3.41}, "neighbours": {"Sr1": "1 Ir at 3.49 Å, 4 Bi at 3.59 Å and 6 Sr (4 at 3.87 and 2 at 3.98 Å)", "Sr2": "2 Ir at 3.18 Å, 2 Bi at 3.41 Å and 8 Sr (2 at 3.63, 4 at 3.87 and 2 at 3.98 Å)", "Ir": "9 Sr (6 at 3.18 and 3 at 3.49 Å) [tricapped trigonal prism]", "Bi": "9 Sr (3 at 3.41 and 6 at 3.59 Å)"}, "lowest_mixture_of_other_formulas": [{"formula": "Sr5Bi3", "space_group": "P6_3/mcm", "share_of_atoms": 0.593, "formation_energy_eV_per_atom": -1.096, "structure_is_from": "the Materials Project"}, {"formula": "Sr6Ir", "space_group": "Pnma", "share_of_atoms": 0.259, "formation_energy_eV_per_atom": -0.128, "structure_is_from": "Alexandria"}, {"formula": "SrIr", "space_group": "P6_3/mmc", "share_of_atoms": 0.148, "formation_energy_eV_per_atom": -0.297, "structure_is_by_analogy": true}], "energy_above_that_mixture_meV_per_atom": 66}, "notes_on_the_results": {"notes": ["The states at the Fermi level are averaged over about 0.1 eV. Its bands overlap so little that this average may be what gives it most of them, so they and the Sommerfeld coefficient are only rough.", "Any gap is under 0.05 eV, as the valence and conduction bands touch or nearly do.", "Its bands and formation energy have no values with spin–orbit coupling, since the further runs for that didn't find the crystal's magnetic state again. Those runs have no gap, with the coupling or without it."], "on_the_method": {"known_error": "On compounds with a large volume per atom in our tests, it missed measured formation enthalpies by 0.06 eV per atom and volumes by 1.7% on average. Its competing phases and elements may have used any of our builds. Put on one zero, their energies agreed within 0.13 meV per atom in nine of ten, but about one magnetic run in fifty ended in another state."}}, "run_times": {"relaxation_and_ground_state": ["The learned potential PET-MAD, first guess at the structure, which DFT may not use (9 atoms): 12 s on 4 vCPUs (AMD EPYC).", "r²SCAN+rVV10 single point, 3 runs (9 atoms): from 13 s (128 k-points, light settings) to 25 s (128 k-points, spin-polarised, light settings) on 4 vCPUs (Intel Xeon), summing to 57 s.", "r²SCAN+rVV10 single point, 3 runs (18 atoms, spin-polarised, light settings): from 12 s (4×4×4 k-mesh) to 31 s (64 k-points) on 16 vCPUs (Intel Xeon), summing to 68 s.", "r²SCAN+rVV10 relaxation, 4 runs (spin-polarised): from 41 s (9 atoms, 396 k-points, 2 steps) to 90 s (18 atoms, 100 k-points, 6 steps) on 16 vCPUs (Intel Xeon), summing to 4.2 min.", "r²SCAN+rVV10 single point with band energies, 2 runs (18 atoms, 6×6×6 k-mesh, spin-polarised): 55 s (bands at 33 k-points) and 88 s (bands at 58 k-points) on 16 vCPUs.", "r²SCAN+rVV10 single point with density of states, 2 runs (18 atoms, 48 k-points, 384-point k-mesh for the density of states, spin-polarised): 63 s to 2.0 min each on 16 vCPUs.", "r²SCAN+rVV10+SOC single point with density of states (18 atoms, 48 k-points, 384-point k-mesh for the density of states): 9.5 min on 16 vCPUs (Intel Xeon).", "r²SCAN+rVV10+SOC single point with band energies (18 atoms, 48 k-points, bands at 9 k-points): 1.9 min on 16 vCPUs (Intel Xeon).", "Together these used 6.0 vCPU-hours."]}}